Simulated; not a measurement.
{"formula": "Tb3WO6(BO3)", "space_group": "P6_3", "property": "Pockels effect", "method": {"name": "r²SCAN perturbation theory for χ⁽²⁾, the Raman tensors, the Born charges and the vibrations at Γ, in a clamped cell at 0 K and at low optical frequency", "program": "Our DFT code, with our own scripts for combining those by Veithen, Gonze and Ghosez's formula", "known_error": "In our tests on ten bulk crystals with gaps over 1.5 eV in r²SCAN, a main entry was typically 16% from the measured one and 0.6 to 1.3 times it, but three or four times off against films of AlN and GaN, and other entries were rougher."}, "notes": ["r is in Voigt's notation, with x along a and z along c. Symmetry gives the entries that aren't listed, and all change sign in the inverted crystal.", "Each largest value is over all polarisations of the light and directions of the field. The field's sense, which isn't given, is the one that makes r positive, and its parts' signs follow that.", "A field E changes the refractive index n by −n³rE/2.", "The tests that give the known error had no compound of Tb.", "The values leave out spin–orbit coupling.", "The remaining notes are on the crystal's structure and ground state.", "Tb is calculated as trivalent, with its 4f electrons held in the core, so their moment and levels are left out. Its PAW file is pslibrary's, regenerated with an added f projector that was set by agreement with VASP.", "Tb's filled 4f level can really lie above the anions' bands, and narrow the gap greatly.", "The gap in r²SCAN is usually too narrow, unless a real 4f level lies inside it.", "The ground state's values with spin–orbit coupling are our DFT code's without it, plus the changes that VASP finds in r²SCAN, since our DFT code can't add it with our PAW files that hold 4f electrons in the core."], "structure": {"cell": {"a": 8.478, "c": 5.363}, "sites": [["Tb", "6c", 0.0833, 0.358, 0], ["W", "2b", "1/3", "2/3", 0.458], ["B", "2a", 0, 0, 0.3368], ["O", "6c", 0.0523, 0.181, 0.3462], ["O", "6c", 0.1337, 0.619, 0.2245], ["O", "6c", 0.1977, 0.7315, 0.6653]], "relaxed_in": "r²SCAN", "starting_structure": "a calculated one from the Materials Project"}, "values": {"largest_r_pm_per_V": 1.76, "largest_n3r_pm_per_V": 15.2, "largest_n3r_over_the_permittivity_along_the_field_pm_per_V": 0.96, "of_the_largest_r": {"light_polarised": "along c", "field": "along c", "electrons_part_pm_per_V": 0.24, "ions_part_pm_per_V": 1.52, "clamped_permittivity_along_the_field": 15.8, "vibrations_that_give_most": [{"frequency_cm-1": 394, "part_pm_per_V": 1.03, "kinetic_energy": "88% on O"}, {"frequency_cm-1": 548, "part_pm_per_V": 0.33, "kinetic_energy": "99% on O"}, {"frequency_cm-1": 574, "part_pm_per_V": -0.33, "kinetic_energy": "98% on O"}]}, "r_pm_per_V": {"r33": 1.76, "r13": 0.16, "r41": -0.11, "r51": -0.09}, "electrons_parts_pm_per_V": {"r33": 0.24, "r13": -0.05, "r41": 0.0, "r51": -0.05}, "ions_parts_pm_per_V": {"r33": 1.52, "r13": 0.21, "r41": -0.11, "r51": -0.04}, "refractive_indices_for_light_polarised": {"across c": 2.023, "along c": 2.05}}, "ground_state": {"method": "r²SCAN", "program": "our DFT code", "energy_above_hull_meV_per_atom": 3, "magnetic_order_without_4f_moments": "none"}, "notes_on_the_results": {"notes": ["The electrons' response keeps r²SCAN's own gap, which is about 3.8 eV on its k-mesh, though a mesh can miss the band edges. The cell is clamped, as above its acoustic resonances, so the part that a piezoelectric strain adds is left out.", "The product n³r is largest for about the same light and field as r.", "The ratio of n³r to the clamped permittivity along the field is largest for about the same light and field as r."]}, "run_times": {"this_property": ["Our DFT code, r²SCAN DFPT Raman tensors and χ⁽²⁾ with their ground state (28 atoms, 12 k-points, 96-point k-mesh for the field's response in a reduced basis): 16 min on 16 vCPUs (AMD EPYC).", "Our DFT code, r²SCAN DFPT Γ-point phonons, permittivity and Born charges with their ground state (28 atoms, 45 k-points): 39 min on 4 vCPUs (AMD EPYC 9R45).", "Together these used 6.8 vCPU-hours."]}}